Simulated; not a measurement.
{"formula": "NaSbF4", "space_group": "P2_1/c", "property": "dielectric response", "method": {"name": "r²SCAN perturbation theory for the field, and r²SCAN+rVV10 finite displacements for the vibrations, at 0 K", "program": "dft", "known_error": "In our tests against measurements, in r²SCAN, electronic permittivities of main-group and closed-shell compounds were typically 4% too high (65 crystals), and static ones under 20 were 4% off (85, mostly measured at room temperature)."}, "notes": ["The indices and the reflectance, at normal incidence, hold well below the gap and above the vibrations, and the polarisability is by Clausius and Mossotti's relation. A single permittivity is a mean over directions, and the single index and the reflectance follow from the mean electronic permittivity. The principal indices are listed lowest first, and the birefringence is their spread.", "Tensors have x along a and y in the plane of a and b, and a Born tensor is that of the atom at its site's listed position, with a row for each direction of the field. An element's sites are numbered in the structure's order.", "The listed frequencies are harmonic, at Γ and transverse, with each degenerate set given once. Stability away from Γ wasn't calculated.", "The values leave out spin–orbit coupling.", "The remaining notes are on the crystal's structure and ground state.", "The gap of a halide in r²SCAN+rVV10 is typically 25 to 35% too narrow, by our tests."], "caution": "The crystal's structure or ground state is in some doubt; see the notes after the results.", "values": {"static_permittivity": 6.74, "electronic_permittivity": 2.46, "ionic_permittivity": 4.28, "refractive_index": 1.57, "principal_refractive_indices": [1.52, 1.579, 1.607], "birefringence": 0.087, "reflectance_below_the_gap": 0.049, "electronic_polarisability_Å3_per_formula_unit": 6.88, "static_permittivity_tensor": [[6.79, 0, -1.5], [0, 7.05, 0], [-1.5, 0, 6.38]], "electronic_permittivity_tensor": [[2.39, 0, -0.13], [0, 2.49, 0], [-0.13, 0, 2.5]], "born_charges_e": [{"site": "Na", "mean": 1.14, "tensor": [[1.26, -0.04, 0.04], [-0.03, 1.13, 0.04], [0.03, 0.03, 1.03]]}, {"site": "Sb", "mean": 3.51, "tensor": [[3.41, 0.29, -0.55], [0.02, 3.39, -0.32], [-0.61, -0.21, 3.73]]}, {"site": "F1", "mean": -1.06, "tensor": [[-1.56, -0.4, -0.18], [-0.55, -0.97, -0.21], [0.02, -0.04, -0.67]]}, {"site": "F2", "mean": -1.12, "tensor": [[-1.37, 0.55, 0.07], [0.75, -1.21, -0.11], [0.23, -0.24, -0.78]]}, {"site": "F3", "mean": -1.17, "tensor": [[-0.68, -0.11, 0.12], [-0.16, -0.78, -0.19], [-0.05, -0.21, -2.04]]}, {"site": "F4", "mean": -1.3, "tensor": [[-1.06, -0.6, 0.49], [-0.54, -1.56, 0.79], [0.37, 0.65, -1.28]]}], "infrared_active_frequencies_cm-1": [32, 48, 72, 97, 104, 120, 126, 137, 150, 153, 156, 157, 180, 207, 214, 220, 223, 240, 241, 256, 287, 289, 323, 336, 339, 362, 377, 417, 421, 477, 504, 523, 543], "permittivity_that_each_adds": [0.17, 0.03, 0.01, 0.17, 0.11, 0.04, 0.02, 0.21, 0.14, 0.11, 0.15, 0.0, 0.22, 0.08, 0.1, 0.0, 0.5, 0.16, 0.29, 0.21, 0.0, 0.52, 0.41, 0.06, 0.05, 0.03, 0.06, 0.11, 0.04, 0.12, 0.03, 0.13, 0.0], "other_optical_frequencies_cm-1": [35, 44, 47, 65, 65, 80, 90, 95, 112, 122, 127, 145, 162, 172, 174, 182, 194, 217, 218, 231, 235, 248, 272, 273, 317, 326, 328, 349, 356, 369, 424, 434, 472, 512, 557, 572], "highest_polar_longitudinal_frequency_cm-1": 577}, "structure": {"cell": {"a": 7.87, "b": 5.316, "c": 8.486, "beta": 97.54}, "sites": [["Na", "4e", 0.1221, 0.2203, 0.1478], ["Sb", "4e", 0.336, 0.7366, 0.3709], ["F", "4e", 0.1221, 0.5653, 0.8488], ["F", "4e", 0.1631, 0.0353, 0.9166], ["F", "4e", 0.2623, 0.5997, 0.157], ["F", "4e", 0.394, 0.0449, 0.2332]], "relaxed_in": "r²SCAN+rVV10", "starting_structure": "a measured one from the Crystallography Open Database"}, "ground_state": {"method": "r²SCAN+rVV10", "program": "dft", "energy_above_hull_meV_per_atom": 0, "magnetic_order": "none"}, "notes_on_the_results": {"notes": ["Light that passes straight through the layers has indices of 1.579 and 1.589, which differ by 0.010.", "For a field straight across the layers the static permittivity is 6.39. Of the 4.28 that the ions add to the mean permittivity, 0.52 comes from the vibration at 289 cm⁻¹ (kinetic energy 79% F and 21% Sb), 0.50 from that at 223 cm⁻¹ (62% F and 28% Na) and 0.41 from that at 323 cm⁻¹ (68% F and 23% Sb). The lowest vibration that adds 0.1 or more is at 32 cm⁻¹ (73% F and 26% Sb), and adds 0.17. The polar vibrations' mean frequency, weighted by what each adds and taken over inverse squares, is 120 cm⁻¹.", "The lowest optical vibration's kinetic energy is 73% F and 26% Sb, and the highest one's 86% F and 14% Sb.", "The structure's symmetry forbids piezoelectricity.", "The remaining notes are on the crystal's structure and ground state.", "Its volume ends 8% smaller than in the measured structure from which it began. The calculation leaves out thermal and zero-point expansion.", "Learned potentials relaxed some other structures of this formula and put them higher, and DFT didn't calculate them, so one may still be lower."]}, "run_times": {"this_property": ["r²SCAN+rVV10 finite-difference Γ-point phonons with their ground state (24 atoms, 32 k-points): 2.1 min on 16 vCPUs (AMD EPYC).", "r²SCAN DFPT permittivity and Born charges with their ground state (24 atoms, 32 k-points, further k-points of its own for the field's response): 19 s on 16 vCPUs (AMD EPYC).", "Together these used 39 vCPU-minutes."]}}